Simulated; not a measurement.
{"formula": "BeH2", "space_group": "Ibam", "property": "relaxed structure and ground state", "method": {"name": "r²SCAN", "program": "ABINIT 10.8.3", "in_general": "The crystal is relaxed with density functional theory in ABINIT, a plane-wave PAW code, using r²SCAN, a meta-GGA functional, with spin. DFT starts from a learned potential's guess (PET-MAD or PET-OMat) where that lies near the starting structure, and from the starting structure too where the guess goes far. A few collinear magnetic orders are tried wherever a moment survives, and the relaxation keeps the starting symmetry unless such an order lowers it. All this is at 0 K, for perfectly ordered crystals, without zero-point energy, spin–orbit coupling, a Hubbard U or long-range dispersion forces. ABINIT's PAW files are the JTH set, which was made with PBE."}, "structure": {"cell": {"a": 4.107, "b": 8.961, "c": 7.641}, "sites": [["Be", "4a", 0, 0, 0.25], ["Be", "8j", 0.122, 0.1681, 0], ["H", "8j", 0.2231, 0.8108, 0], ["H", "16k", 0.2252, 0.0882, 0.1517]], "relaxed_in": "r²SCAN", "starting_structure": "a measured one from the Crystallography Open Database", "before_relaxation": {"space_group": "Ibam", "cell": {"a": 4.16, "b": 9.082, "c": 7.707}, "sites": [["Be", "4a", 0, 0, 0.25], ["Be", "8j", 0.1253, 0.1699, 0], ["H", "8j", 0.2177, 0.8055, 0], ["H", "16k", 0.1949, 0.0895, 0.1515]]}}, "values": {"volume_Å3_per_atom": 7.81, "density_g_per_cm3": 0.78, "formation_energy_eV_per_atom": -0.09, "band_gap_eV": 6.0, "least_direct_gap_eV": 6.0, "magnetic_order": "none"}, "measured": ["Measured at an unlisted temperature: a = 4.160 Å, b = 9.082 Å and c = 7.707 Å (Smith et al., Solid State Communications 67, 491, 1988; COD 1540992). The relaxed volume is 3.4% smaller. In the measured cell, the relaxed fractional coordinates put every atom but H within 0.03 Å of its measured place, and every H within 0.13 Å. A measured place of H is often rough, above all where it was found with X-rays, which hardly see H and put it too near the atom that it is bonded to."], "notes_on_the_results": {"notes": ["Relaxed BeH₂: space group Ibam, 18 atoms in the primitive cell, 7.81 Å³ per atom, 0.78 g/cm³", "Neighbours: Be1 has 4 H at 1.43 Å [BeH₄ tetrahedron, angles 99 to 117°]. Be2 has 4 H at 1.43 Å [BeH₄ tetrahedron]. H1 has 2 Be at 1.43 Å (124° apart). H2 has 2 Be at 1.43 Å (121° apart). The shortest Be–Be distance is 2.48 Å.", "Formation energy: −0.090 eV per atom, from hcp Be (space group P6_3/mmc) and H₂ molecules.", "Magnetism: no moments survive from a start with parallel spins.", "Band gap (r²SCAN): 6.00 eV, direct, at the zone-boundary point k = (0, 1, 0). Here k is in the reciprocal axes of the conventional cell."]}, "run_times": {"this_calculation": ["ABINIT, r²SCAN single point, 2 runs (18 atoms): 1.7 min (144 k-points) and 2.0 min (45 k-points, spin-polarised, light settings) on 16 vCPUs (AMD EPYC).", "The learned potential PET-OMat, finite-difference Hessian to precondition DFT's relaxation (18 atoms): 10 s on 4 vCPUs (AMD EPYC).", "ABINIT, r²SCAN relaxation (18 atoms, 45 k-points, 3 steps): 3.4 min on 16 vCPUs (AMD EPYC).", "ABINIT, r²SCAN single point with band energies (18 atoms, 81 k-points, bands at 113 k-points): 2.5 min on 16 vCPUs (AMD EPYC).", "Together these used 2.6 vCPU-hours."]}}